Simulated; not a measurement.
{"formula": "CaAu3Ge2", "space_group": "C2/m", "property": "orbital make-up of the electronic states", "method": {"name": "r²SCAN, with Löwdin's projections of the states", "program": "our DFT code", "known_error": "In our tests on 61 crystals, our DFT code and VASP agreed within 0.05 eV on a centre and 1 point on a share nine times in ten, but another choice of orbitals often changes a share by 10 to 60% of itself, and typically moves a centre by 0.1 eV, or by 0.3 for an early metal's d and 0.7 for a metal's p."}, "notes": ["Our DFT code projects the states on free atoms' orbitals, made orthogonal by Löwdin's method, and our own script averages over energy, so counts and shares are approximate.", "A shell's centre is the mean energy of the middle 80% of its filled states, over all its element's atoms, and its marks are the means around their 10% and 90% points. Its count includes its share of the bonds, so a formally empty shell has one too.", "Energies are from the Fermi level, and states are counted down to −12 eV, or −17 for Ge 4s and Ge 4p. A shell may have gaps between its marks, so its centre is a mean and needn't be a level. Weight in a distant band can pull a mark far out, and the centre too.", "Densities of states are of both spins, and are converged to about 5%, except beside narrow peaks and in dips. Those at the Fermi level are averaged over about 0.1 eV, so beside a steep edge they take in its tail.", "The rest of the states lies in shells that aren't named, such as most elements' outer s, or in no orbital, as between the atoms. Most metals' empty p shells aren't projected on, so their neighbours' counts and shares take in part of that weight.", "The empty d shell of Ca is projected on for the shares, and not for the counts.", "The d shell of Ca is wide enough to take in part of the neighbours' states, so its weight at the Fermi level can be too high.", "These states are calculated without spin–orbit coupling, which would split Au 5d."], "values": {"filled_shells": {"Au 5d": {"electrons_per_atom": 9.7, "centre_eV": -4.92, "lower_mark_eV": -6.3, "upper_mark_eV": -3.3}, "Ge 4s": {"electrons_per_atom": 1.7, "centre_eV": -8.71, "lower_mark_eV": -10.8, "upper_mark_eV": -2.3}, "Ge 4p": {"electrons_per_atom": 3.2, "centre_eV": -3.54, "lower_mark_eV": -6.8, "upper_mark_eV": -0.7}}, "states_at_the_fermi_level_per_eV_per_atom": 0.32, "mean_states_per_eV_per_atom_in_ranges_from_the_fermi_level": {"−1.5 to 0 eV": 0.37, "−0.3 to 0 eV": 0.3, "0 to 0.3 eV": 0.29, "0 to 1.5 eV": 0.29}, "shares_at_the_fermi_level_percent": {"Ge 4p": 45, "Au 5d": 16, "Ca 3d": 13, "Ge 4s": 6, "the rest": 19}, "states_at_the_fermi_level_per_eV_per_atom_of_its_element": {"Ca 3d": 0.26, "Au 5d": 0.1, "Ge 4s": 0.061, "Ge 4p": 0.43}}, "structure": {"cell": {"a": 16.114, "b": 4.502, "c": 6.836, "beta": 108.94}, "sites": [["Ca", "4i", 0.1238, 0, 0.1871], ["Au", "4i", 0.0637, 0, 0.7102], ["Au", "4i", 0.3132, 0, 0.0443], ["Au", "4i", 0.3572, 0, 0.4849], ["Ge", "4i", 0.226, 0, 0.6683], ["Ge", "4i", 0.4907, 0, 0.1922]], "relaxed_in": "r²SCAN", "starting_structure": "a calculated one from the Alexandria database"}, "ground_state": {"method": "r²SCAN", "program": "our DFT code", "energy_above_hull_meV_per_atom": 59, "magnetic_order": "none"}, "notes_on_the_results": {"notes": ["Within 1.5 eV of the Fermi level the density of states, per eV and atom and averaged over about 0.1 eV, is highest (0.48) at −1.20 eV. Within 1.5 eV of the Fermi level it is lowest (0.26) at +1.00 eV.", "The remaining notes are on the crystal's structure and ground state.", "Another structure of this formula, one from Alexandria in space group C2/m too but with its atoms arranged differently, lies 10 meV per atom below the crystal."]}, "run_times": {"this_property": ["Our DFT code, r²SCAN single point with density of states, 2 runs (12 atoms, 384 k-points, 2,250-point k-mesh for the density of states): 97 s to 2.0 min each on 16 vCPUs (AMD EPYC).", "Of these, the runs added for the analysis of the shells (methods run: r²SCAN) used 26 vCPU-minutes.", "Of these, the runs added for the analysis of the Fermi level (methods run: r²SCAN) used 32 vCPU-minutes.", "A calculation may also rest on runs that weren't added for it."]}}